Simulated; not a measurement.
{"formula": "Bi2MnF8", "space_group": "C2/m", "property": "relaxed structure and formation energy", "method": {"name": "r²SCAN+U (U = 1.7 eV on Mn)", "program": "dft", "known_error": "On oxides and halides with a U in our tests, it missed measured formation enthalpies by 0.03 eV per atom and volumes by 1% on average. Its competing phases and elements may have used one too. Put on one zero, their energies agreed within 0.13 meV per atom in nine of ten, but about one magnetic run in fifty ended in another state."}, "notes": ["A learned potential took the relaxation's first steps, and DFT finished it. No distortion of lower symmetry was looked for, except any that an order of spins or orbitals brings, so the crystal may be unstable against one.", "The values with spin–orbit coupling rest on a further run, with no atom moved and the spins started along c. All the others leave it out. In our tests on four compounds of Pb, formation energies lay 0.12 eV per atom below measured enthalpies on average without the coupling, and 0.03 below with it.", "The hull is built from a list of measured and predicted phases of these elements, in the same method. Most of those were relaxed by a learned potential and then loosely by DFT, which in a few left the potential's cell as it was.", "The energies of the metals with a U, and of O₂, F₂ and Cl₂, each have a shift that is fitted to measured formation enthalpies.", "In our tests on fluorides of Cr and Co, the method favoured the metal's higher valence by about 0.2 eV per metal atom, which bears on the energy above the hull.", "A label such as F1 counts that element's sites, in the structure's order.", "The formation energy is relative to rhombohedral Bi, Mn's fitted energy and F₂'s fitted energy.", "Our list of phases has no other structure of this formula, so none was compared.", "Its gap is called direct or indirect in the zone of the magnetic cell, which is twice as large as the crystal's primitive cell and folds its bands.", "In our tests on five chlorides and bromides, the gap in r²SCAN with a U was up to 1.5 eV too narrow. We have tested no fluoride, whose gap may be several eV too narrow.", "With spin–orbit coupling a gap in r²SCAN+U is usually too narrow, so it needn't be nearer the real one than the gap without.", "r²SCAN+U can choose the wrong magnetic order, or give one to a crystal that really has none."], "structure": {"cell": {"a": 13.727, "b": 3.931, "c": 5.352, "beta": 110.99}, "sites": [["Bi", "4i", 0.3364, 0, 0.3347], ["Mn", "2a", 0, 0, 0], ["F", "4i", 0.0939, 0, 0.4262], ["F", "4i", 0.1579, 0, 0.9565], ["F", "4i", 0.2879, 0, 0.6938], ["F", "4i", 0.4844, 0, 0.2219]], "relaxed_in": "r²SCAN+U (U = 1.7 eV on Mn)", "before_relaxation": {"source": "a calculated one from the Alexandria database", "space_group": "C2/m", "cell": {"a": 14.817, "b": 3.772, "c": 5.528, "beta": 110.09}, "sites": [["Bi", "4i", 0.3291, 0, 0.3212], ["Mn", "2a", 0, 0, 0], ["F", "4i", 0.0909, 0, 0.4166], ["F", "4i", 0.1745, 0, 0.9645], ["F", "4i", 0.2791, 0, 0.6764], ["F", "4i", 0.4621, 0, 0.1748]]}}, "values": {"formation_energy_eV_per_atom": -2.673, "energy_above_hull_meV_per_atom": 44, "band_gap_eV": 4.15, "gap_is_direct": false, "least_direct_gap_eV": 4.16, "density_g_per_cm3": 7.7, "volume_Å3_per_atom": 12.26, "magnetic_order": "antiferromagnetic", "kind_of_order_is_decided_in_this_method": true, "net_moment_μB_per_formula_unit": 0.0, "formation_energy_with_spin_orbit_eV_per_atom": -2.559, "band_gap_with_spin_orbit_eV": 3.48, "dimensions_of_bonding": 3, "is_polar": false, "nearest_neighbours_Å": {"Mn–F": 2.18, "Bi–F": 2.25}, "neighbours": {"Bi": "10 F at 2.25 to 2.74 Å [1 more F at 3.25 Å]", "Mn": "8 F (2 at 2.18, 2 at 2.26 and 4 at 2.35 Å) [MnF₈ cube]", "F1": "1 Mn at 2.18 Å and 2 Bi at 2.35 Å", "F2": "1 Mn at 2.26 Å and 3 Bi (2 at 2.53 and 1 at 2.56 Å)", "F3": "3 Bi (1 at 2.25 and 2 at 2.57 Å)", "F4": "2 Bi at 2.32 and 2.74 Å and 2 Mn at 2.35 Å"}, "shortest_distances_of_other_pairs_Å": {"Bi–Mn": 3.87, "Bi–Bi": 3.93, "Mn–Mn": 3.93}, "lowest_mixture_of_other_formulas": [{"formula": "BiF3", "space_group": "Pnma", "share_of_atoms": 0.727, "formation_energy_eV_per_atom": -2.628, "structure_is_from": "the Materials Project"}, {"formula": "MnF2", "space_group": "P4_2/mnm", "share_of_atoms": 0.273, "formation_energy_eV_per_atom": -2.953, "structure_is_from": "the Materials Project"}], "energy_above_that_mixture_meV_per_atom": 44}, "notes_on_the_results": {"notes": ["Through its 10 F, Bi shares faces with 2 Bi, edges with 5 Bi and 4 Mn, and a corner with 1 Mn. Through its 8 F, Mn shares edges with 8 Bi and 2 Mn, and corners with 2 Bi.", "Occupations of the d shells' natural orbitals, out of 1 for each spin, with U = 1.7 eV on Mn: Mn, majority 1.00 × 4, 0.99 and minority 0.06, 0.04 × 2, 0.02, 0.01."]}, "run_times": {"relaxation_and_ground_state": ["The learned potential PET-OMat, first guess at the structure, which DFT may not use (11 atoms): 9 s on 4 vCPUs (Intel Xeon).", "r²SCAN+U single point, 6 runs (spin-polarised): from 11 s (11 atoms, 72 k-points) to 20 s (11 atoms, 80 k-points, light settings) on 4 vCPUs, summing to 94 s.", "r²SCAN+U single point, 9 runs (spin-polarised, light settings): from 5 s (22 atoms, 36 k-points) to 15 s (22 atoms, 120 k-points) on 16 vCPUs (AMD EPYC), summing to 92 s.", "r²SCAN+U relaxation, 7 runs (spin-polarised): from 9 s (11 atoms, 72 k-points, 3 steps) to 40 s (22 atoms, 192 k-points, 2 steps) on 16 vCPUs (AMD EPYC), summing to 2.3 min.", "r²SCAN+U single point with band energies, 3 runs (22 atoms, spin-polarised): from 14 s (3×3×3 k-mesh, bands at 13 k-points) to 62 s (192 k-points, bands at 154 k-points) on 16 vCPUs (AMD EPYC), summing to 1.8 min.", "r²SCAN+U+SOC single point with band energies, 2 runs (22 atoms, 3×3×3 k-mesh): 1.8 min (bands at 13 k-points) and 14 min (with a search for the band edges over many further k-points) on 16 vCPUs (AMD EPYC).", "Together these used 5.9 vCPU-hours."]}}